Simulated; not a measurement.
{"formula": "PmScNpO6", "space_group": "P-31c", "property": "relaxed structure and formation energy", "method": {"name": "r²SCAN", "program": "Our DFT code, and our DFT code for spin–orbit coupling", "known_error": "On compounds of Pa to Cm in our tests, with or without rVV10, it missed over 50 measured formation enthalpies by 0.07 to 0.08 eV per atom and 147 volumes by 2.2% on average."}, "notes": ["A learned potential took the relaxation's first steps, and DFT finished it. No distortion of lower symmetry was looked for, except any that an order of spins or orbitals brings, so the crystal may be unstable against one.", "The values with spin–orbit coupling rest on a further run, with no atom moved and the spins started along c. All the others leave it out. With Pa to Cm we haven't tested the coupling's effect on the formation energy against measurement, and it can differ much between functionals and between programs.", "The hull is built from a list of measured and predicted phases of these elements, in the same method. Most of those were relaxed by a learned potential and then loosely by DFT, which in a few left the potential's cell as it was.", "The density takes Pm's mass number as 145.", "Our list of phases has no other structure of this formula, so none was compared.", "Pm is calculated as trivalent, with its 4f electrons held in the core, so their moment and levels are left out. Its PAW file is pslibrary's, regenerated with an added f projector that was set by agreement with VASP.", "A partly filled 5f shell has several states in r²SCAN, and a calculation can end in one that is up to 0.1 eV per atom above the lowest, with another gap and another ranking of the magnetic orders.", "The moments on neptunium are the spins alone, without the orbital moment, which opposes the spin and is usually as large or larger. The real moments on neptunium, and their order, may be quite different, or they may vanish.", "With spin–orbit coupling a gap in r²SCAN is usually too narrow, so it needn't be nearer the real one than the gap without.", "r²SCAN can choose the wrong magnetic order, or give one to a crystal that really has none."], "caution": "Some of these results are doubtful; see the notes after them.", "structure": {"cell": {"a": 5.523, "c": 9.819}, "sites": [["Pm", "2b", 0, 0, 0], ["Sc", "2c", "1/3", "2/3", 0.25], ["Np", "2d", "2/3", "1/3", 0.25], ["O", "12i", 0.0067, 0.3595, 0.6392]], "relaxed_in": "r²SCAN", "before_relaxation": {"source": "a calculated one from the Alexandria database", "space_group": "P-31c", "cell": {"a": 5.555, "c": 9.89}, "sites": [["Pm", "2b", 0, 0, 0], ["Sc", "2c", "1/3", "2/3", 0.25], ["Np", "2d", "2/3", "1/3", 0.25], ["O", "12i", 0.0073, 0.3588, 0.6391]]}}, "values": {"formation_energy_eV_per_atom": -3.473, "energy_above_hull_meV_per_atom": 10, "band_gap_eV": 2.16, "gap_is_direct": true, "least_direct_gap_eV": 2.16, "density_g_per_cm3": 6.7, "volume_Å3_per_atom": 14.41, "magnetic_order_without_4f_moments": "ferromagnetic", "kind_of_order_is_decided_in_this_method": false, "net_moment_without_4f_moments_μB_per_formula_unit": 1.0, "formation_energy_with_spin_orbit_eV_per_atom": -3.508, "band_gap_with_spin_orbit_eV": 1.83, "dimensions_of_bonding": 3, "is_polar": false, "nearest_neighbours_Å": {"Np–O": 2.06, "Sc–O": 2.11, "Pm–O": 2.4}, "neighbours": {"Pm": "6 O at 2.40 Å [PmO₆ octahedron]", "Sc": "6 O at 2.11 Å [ScO₆ octahedron, angles 79 to 96°]", "Np": "6 O at 2.06 Å [NpO₆ octahedron, angles 82 to 95°]", "O": "1 Np at 2.06 Å, 1 Sc at 2.11 Å and 1 Pm at 2.40 Å"}, "shortest_distances_of_other_pairs_Å": {"Sc–Np": 3.19}, "lowest_mixture_of_other_formulas": [{"formula": "Sc2NpO6", "space_group": "P4_2/mnm", "share_of_atoms": 0.5, "formation_energy_eV_per_atom": -3.502, "structure_is_from": "Alexandria"}, {"formula": "Pm6NpO12", "space_group": "R-3", "share_of_atoms": 0.211, "formation_energy_eV_per_atom": -3.658, "structure_is_from": "Alexandria"}, {"formula": "PmNpO5", "space_group": "C2/c", "share_of_atoms": 0.156, "formation_energy_eV_per_atom": -3.087, "structure_is_by_analogy": true}, {"formula": "PmNpO4", "space_group": "R-3m", "share_of_atoms": 0.133, "formation_energy_eV_per_atom": -3.595, "structure_is_from": "Alexandria"}], "energy_above_that_mixture_meV_per_atom": 10}, "notes_on_the_results": {"notes": ["Through its 6 O, Pm shares corners with 6 Sc and 6 Np. Through its 6 O, Sc shares edges with 3 Np, and corners with 6 Pm. Through its 6 O, Np shares edges with 3 Sc, and corners with 6 Pm.", "The formation energy is relative to double hcp Pm, hcp Sc (ferromagnetic in r²SCAN, unlike the real metal; the moments lower that metal by about 40 meV per Sc atom), α-Np and O₂ molecules.", "Formation energies here have false steps from one lanthanide to the next. In our tests against measurement, and relative to La₂O₃, the sesquioxides in plain r²SCAN are bound too weakly by 0.4 eV for each Pr, 0.25 for Nd and 0.1 for Sm, and too strongly for Tb to Tm. The steps are smaller in alloys. The energy above the hull mostly cancels these steps. These calculations overstate the lanthanides' contraction. In our r²SCAN tests against measured cells, insulators' volumes were typically 2% too large with Pr or Nd and 1 to 2% too small with Dy to Tm, against 0.5% too large with Y, La or Lu.", "Promethium and neptunium have no stable isotopes, so this crystal is radioactive.", "The magnetic order is undecided, since the lowest states are too close to rank with confidence.", "The band gap is direct, at a point near k = (0.29, 0, 0). Both edges of the gap belong to the majority spin. The valence bands are as high at M, to within 0.01 eV. r²SCAN puts the filled 5f levels of neptunium too high and the empty ones too low, so the real gap may be much wider than r²SCAN's, as it was by 1.5 to 2 eV in our tests of three dioxides. Here k is in the reciprocal axes of the conventional cell.", "The earlier builds can't add it with PAW files that hold 4f electrons in the core. The runs started from the ground state's moments, but not from its filling of the f orbitals, and may have ended in another. The two runs' gaps are 1.94 eV with the coupling and 2.26 eV without it, and the gap that is given adds that change to the ground state's own. The run with the coupling was started afresh, and also from the state without it. The starts ended within 0.1 meV per atom of each other, and the first is given."]}, "run_times": {"relaxation_and_ground_state": ["The learned potential PET-OMat, first guess at the structure, which DFT may not use (18 atoms): 8 s on 4 vCPUs (AMD EPYC).", "Our DFT code, r²SCAN single point, 5 runs (18 atoms): from 10 s (48 k-points, light settings) to 50 s (48 k-points, spin-polarised) on 4 vCPUs (Intel Xeon), summing to 2.2 min.", "Our DFT code, r²SCAN single point, 12 runs (spin-polarised): from 15 s (36 atoms, 24 k-points, light settings) to 93 s (18 atoms, 196 k-points) on 16 vCPUs (Intel Xeon), summing to 8.7 min.", "Our DFT code, r²SCAN relaxation (18 atoms, 48 k-points, spin-polarised, 5 steps): 27 s on 16 vCPUs (Intel Xeon).", "Our DFT code, r²SCAN single point with band energies, 2 runs (18 atoms, 196 k-points, spin-polarised): 27 s (bands at 54 k-points) and 40 s (bands at 40 k-points) on 16 vCPUs (Intel Xeon).", "Our DFT code, r²SCAN single point with band energies (18 atoms, 32 k-points, bands at 14 k-points, spin-polarised): 23 s on 16 vCPUs (Intel Xeon).", "Our DFT code, r²SCAN+SOC single point with band energies, 2 runs (18 atoms, 32 k-points, bands at 14 k-points, with a search for the band edges over many further k-points): 29 s (after an SCF without the coupling) and 74 s on 16 vCPUs (Intel Xeon).", "Together these used 3.4 vCPU-hours."]}}